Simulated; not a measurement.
{"formula": "Sm4MgRh", "space_group": "F-43m", "property": "orbital make-up of the electronic states", "method": {"name": "r²SCAN, with Löwdin's projections of the states", "program": "our DFT code", "known_error": "In our tests on 61 crystals, our DFT code and VASP agreed within 0.05 eV on a centre and 1 point on a share nine times in ten, but another choice of orbitals often changes a share by 10 to 60% of itself, and typically moves a centre by 0.1 eV, or by 0.3 for an early metal's d and 0.7 for a metal's p."}, "notes": ["Our DFT code projects the states on free atoms' orbitals, made orthogonal by Löwdin's method, and our own script averages over energy, so counts and shares are approximate.", "A shell's centre is the mean energy of the middle 80% of its filled states, over all its element's atoms, and its marks are the means around their 10% and 90% points. Its count includes its share of the bonds, so a formally empty shell has one too.", "Energies are from the Fermi level, and states are counted down to −12 eV, or −17 for Sm 5d. A shell may have gaps between its marks, so its centre is a mean and needn't be a level. Weight in a distant band can pull a mark far out, and the centre too.", "Densities of states are of both spins, and are converged to about 5%, except beside narrow peaks and in dips. Those at the Fermi level are averaged over about 0.1 eV, so beside a steep edge they take in its tail.", "The rest of the states lies in shells that aren't named, such as most elements' outer s, or in no orbital, as between the atoms. Most metals' empty p shells aren't projected on, so their neighbours' counts and shares take in part of that weight.", "The d shell of Sm is wide enough to take in part of the neighbours' states, so its weight in the filled states and at the Fermi level can be too high.", "The remaining notes are on the crystal's structure and ground state.", "Sm is calculated as trivalent, with its 4f electrons held in the core, so their moment and levels are left out. Its PAW file is pslibrary's, regenerated with an added f projector that was set by agreement with VASP."], "structure": {"cell": {"a": 13.947}, "sites": [["Sm", "16e", 0.0964, 0.0964, 0.0964], ["Sm", "24f", 0.3135, 0, 0], ["Sm", "24g", 0.5622, 0.25, 0.25], ["Mg", "16e", 0.3289, 0.3289, 0.3289], ["Rh", "16e", 0.8918, 0.8918, 0.8918]], "relaxed_in": "r²SCAN", "starting_structure": "a calculated one from the Materials Project"}, "values": {"filled_shells": {"Sm 5d": {"electrons_per_atom": 2.2, "centre_eV": -1.36, "lower_mark_eV": -3.0, "upper_mark_eV": -0.2}, "Rh 4d": {"electrons_per_atom": 8.4, "centre_eV": -2.63, "lower_mark_eV": -3.1, "upper_mark_eV": -1.8}}, "states_at_the_fermi_level_per_eV_per_atom": 0.7, "mean_states_per_eV_per_atom_in_ranges_from_the_fermi_level": {"−1.5 to 0 eV": 0.83, "−0.3 to 0 eV": 1.05, "0 to 0.3 eV": 0.67, "0 to 1.5 eV": 1.0}, "shares_at_the_fermi_level_percent": {"Sm 5d": 80, "Rh 4d": 4, "the rest": 17}, "states_at_the_fermi_level_per_eV_per_atom_of_its_element": {"Sm 5d": 0.84, "Rh 4d": 0.15}}, "ground_state": {"method": "r²SCAN", "program": "our DFT code", "energy_above_hull_meV_per_atom": 0, "magnetic_order_without_4f_moments": "none"}, "notes_on_the_results": {"notes": ["Within 1.5 eV of the Fermi level the density of states, per eV and atom and averaged over about 0.1 eV, is highest (1.39) at +0.70 eV. It stays above half of that from +0.18 to +1.03 eV. Within 1.5 eV of the Fermi level it is lowest (0.52) at −1.10 eV."]}, "run_times": {"this_property": ["Our DFT code, r²SCAN single point with density of states (24 atoms, 5×5×5 k-mesh, 8×8×8 k-mesh for the density of states): 2.2 min on 16 vCPUs (Intel Xeon)."]}}